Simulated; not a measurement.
{"formula": "AgSiF6", "space_group": "P-1", "property": "magnetic ordering temperature, exchange couplings and magnons", "method": {"name": "r²SCAN fit to collinear orders' energies, with a classical Monte Carlo", "program": "The DFT code and UppASD 6.0.2", "known_error": "Our tests had too few crystals with such spins to give its error."}, "notes": ["These values belong to the calculated collinear order, which may well not be the real one, and another order would have others.", "The couplings are from the energies of collinear orders, with the relaxed crystal held. 20 runs were made, in cells of up to 32 atoms. The k-meshes have 48 to 108 points.", "The Curie–Weiss temperature is much rougher than an ordering temperature, and can have the wrong sign where couplings compete.", "A coupling's neighbours are the number of such pairs that an atom of its first site has, on average.", "With the same couplings, quantum spins S would have mean-field and Curie–Weiss temperatures (S + 1)/S times as large as these classical ones.", "The remaining notes are on the crystal's structure and ground state.", "r²SCAN can choose the wrong magnetic order, or give one to a crystal that really has none."], "caution": "The crystal's structure or ground state is in some doubt; see the notes after the results.", "structure": {"cell": {"a": 4.832, "b": 4.94, "c": 5.177, "alpha": 114.98, "beta": 90.67, "gamma": 117.09}, "sites": [["Ag", "1a", 0, 0, 0], ["Si", "1f", 0.5, 0, 0.5], ["F", "2i", 0.1666, 0.6238, 0.3022], ["F", "2i", 0.2906, 0.1523, 0.7279], ["F", "2i", 0.4299, 0.1549, 0.2808]], "relaxed_in": "r²SCAN", "starting_structure": "a guess, made by putting other elements into another crystal's structure, and relaxing or resizing it with learned potentials"}, "values": {"curie_temperature_K": 2.7, "mean_field_temperature_K": 4.2, "curie_weiss_temperature_K": 4.2, "model_keeps_the_order": true, "magnon_bandwidth_meV": 3.9, "spin_wave_stiffness_meV_Å2": 5.7, "exchange_stiffness_pJ_per_m": 0.02, "mean_spins_with_what_they_induce_μB": {"Ag": 1.0}, "chief_couplings": [{"pair": "Ag–Ag", "distance_Å": 4.83, "neighbours": 2, "J_meV": 0.18}, {"pair": "Ag–Ag", "distance_Å": 4.94, "neighbours": 2, "J_meV": -0.01}, {"pair": "Ag–Ag", "distance_Å": 5.1, "neighbours": 2, "J_meV": -0.01}, {"pair": "Ag–Ag", "distance_Å": 5.18, "neighbours": 2, "J_meV": 0.28}, {"pair": "Ag–Ag", "distance_Å": 5.44, "neighbours": 2, "J_meV": 0.02}, {"pair": "Ag–Ag", "distance_Å": 5.53, "neighbours": 2, "J_meV": 0.04}, {"pair": "Ag–Ag", "distance_Å": 7.04, "neighbours": 2, "J_meV": 0.05}]}, "ground_state": {"method": "r²SCAN", "program": "dft", "energy_above_hull_meV_per_atom": 4, "magnetic_order": "ferromagnetic", "kind_of_order_is_decided_in_this_method": false}, "notes_on_the_results": {"notes": ["They are fitted to E = −Σ J e·e over pairs of unit vectors, so a positive J favours parallel spins. There are 7 couplings, out to 7.0 Å, which take in those of longer bonds. The fit misses the energies by 0.00 meV per spin, where those energies span 0.97 meV per spin. Divalent silver is like divalent copper, for which KCuF₃ came out over four times too warm, and it has hardly been tested here.", "All of one atom's couplings add up to: Ag +1.10 meV.", "In the model this order is stable against every small turn, so no spiral, canting or other order lies lower.", "The magnons are from linear spin-wave theory without anisotropy. Their stiffness is the geometric mean of three principal values that run from 0.93 to 19 meV Å².", "The remaining notes are on the crystal's structure and ground state.", "The magnetic order is undecided, since the lowest states are too close to rank with confidence.", "The gap depends on the order: in r²SCAN and on the same k-points, another state, with opposed spins and no net moment, has a gap that is 0.10 eV wider.", "Without a U, the gap in r²SCAN of a compound with moments on an open d shell can be several times too narrow."]}, "run_times": {"this_property": ["r²SCAN single point, 20 runs (spin-polarised): from 8 s (16 atoms, 96 k-points) to 20 s (32 atoms, 72 k-points) on 16 vCPUs (AMD EPYC), summing to 3.9 min.", "UppASD, classical Heisenberg Monte Carlo temperature scan with the model's ground state and spin waves (1 spin and 7 couplings per cell, supercells of some thousands of spins): 21 s on 16 vCPUs (AMD EPYC).", "Together these used 68 vCPU-minutes."]}}